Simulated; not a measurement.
{"formula": "RuSbO4", "space_group": "P2/c", "property": "a calculation that gave no result", "of": {"calculation": "magnetocrystalline anisotropy", "settings": {"functional": "r2SCAN", "self-consistent": false}}, "method": {"name": "magnetocrystalline anisotropy, for the crystal as relaxed in r²SCAN", "program": "dft"}, "notes": ["The remaining notes are on the crystal's structure and ground state.", "The magnetic orders were compared without spin–orbit coupling, which is strong on Ru, and can change which is lowest.", "r²SCAN can choose the wrong magnetic order, or give one to a crystal that really has none."], "caution": "The crystal's structure or ground state is in some doubt; see the notes after the results.", "structure": {"cell": {"a": 4.596, "b": 5.641, "c": 5.171, "beta": 90.18}, "sites": [["Ru", "2e", 0, 0.1438, 0.25], ["Sb", "2f", 0.5, 0.6599, 0.25], ["O", "4g", 0.2404, 0.1082, 0.5815], ["O", "4g", 0.2718, 0.3903, 0.0771]], "relaxed_in": "r²SCAN", "starting_structure": "a calculated one from the Open Quantum Materials Database"}, "ground_state": {"method": "r²SCAN", "program": "dft", "energy_above_hull_meV_per_atom": 79, "magnetic_order": "antiferromagnetic"}, "notes_on_the_results": {"notes": ["The anisotropy is not settled, since second variation couldn't be solved, and self-consistent runs alone aren't made for an order of so low a symmetry. The finest k-mesh has 54 points, with a smearing of 0.05 eV.", "The remaining notes are on the crystal's structure and ground state.", "The crystal lies 79 meV per atom above another structure of this formula, one from Alexandria in space group I4_1md.", "In its magnetic order, a distortion strains the crystal by up to 1.0% and shifts atoms by up to 0.03 Å, which is averaged out in the structure that is given.", "Without a U, the gap in r²SCAN of a compound with moments on an open d shell can be several times too narrow."]}, "run_times": {"this_calculation": ["r²SCAN single point with force-theorem magnetic anisotropy, stopped by an error (24 atoms, 54 k-points, spin-polarised): 29 s on 16 vCPUs (AMD EPYC).", "r²SCAN single point (24 atoms, 54 k-points, spin-polarised): 32 s on 16 vCPUs (Intel Xeon).", "pymatgen, Ewald sums of magnetic dipoles: 2 s on 4 vCPUs (Intel Xeon).", "Together these used 16 vCPU-minutes."]}}